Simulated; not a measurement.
{"formula": "HfRh4Zn2Ge", "space_group": "P4/mmm", "property": "plasma frequency and Fermi velocity", "method": {"name": "r²SCAN", "program": "The DFT code and BoltzTraP2 26.3.1", "known_error": "In our tests on 28 metals, its plasma frequencies missed the measured ones by 13% in the median and were mostly too high, most of all in the magnets Fe and FeSn, at 1.7 and 2.6 times the measured."}, "notes": ["BoltzTraP2 interpolated the bands from 168 irreducible k-points. The sums over the Fermi surface are at 300 K, without spin–orbit coupling. The plasma frequency is Drude's, unscreened. All electrons are taken to have one mean free path λ, which isn't calculated. Correlations that make electrons heavier are left out."], "values": {"plasma_frequency_eV": 3.33, "rms_fermi_velocity_1e5_m_per_s": 5.58, "resistivity_times_mean_free_path_1e-16_ohm_m2": 26.7, "lowest_plasma_frequency_eV": 3.09, "highest_plasma_frequency_eV": 3.76, "resistivity_times_mean_free_path_along_best_axis_1e-16_ohm_m2": 18.5, "resistivity_times_mean_free_path_along_worst_axis_1e-16_ohm_m2": 34.3}, "structure": {"cell": {"a": 4.211, "c": 6.417}, "sites": [["Hf", "1a", 0, 0, 0], ["Rh", "4i", 0, 0.5, 0.2664], ["Zn", "1b", 0, 0, 0.5], ["Zn", "1c", 0.5, 0.5, 0], ["Ge", "1d", 0.5, 0.5, 0.5]], "relaxed_in": "r²SCAN", "starting_structure": "a calculated one from the Open Quantum Materials Database"}, "ground_state": {"method": "r²SCAN", "program": "dft", "energy_above_hull_meV_per_atom": 0, "magnetic_order": "none"}, "notes_on_the_results": {"notes": ["The plasma frequency is 3.09 eV in the ab plane and 3.76 along c, with a root mean square of 3.33. On their own k-mesh, these sums have 0.19 states per eV and atom at the Fermi level.", "The resistivity times λ is 34.3 × 10⁻¹⁶ Ω m² in the ab plane and 18.5 along c, with a harmonic mean of 26.7."]}, "run_times": {"this_property": ["r²SCAN single point with band energies, 2 runs (8 atoms, 384 k-points): 17 s (bands at 75 k-points) and 18 s (bands at 168 k-points) on 4 vCPUs (AMD EPYC).", "r²SCAN single point with band energies (8 atoms, 384 k-points, bands at 320 k-points): 13 s on 16 vCPUs (AMD EPYC).", "BoltzTraP2, band interpolation and Boltzmann transport, 2 runs (8 atoms, 6 bands): 9 s (75 irreducible k-points) and 10 s (168 irreducible k-points) on 4 vCPUs (Intel Xeon).", "Together these used 7.1 vCPU-minutes."]}}